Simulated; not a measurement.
{"step": "MoHCp(CO)3* → MoHCp(CO)2* + CO*", "covered_by": "H*, 20 in the cell, or 11.4 a nm²", "abbreviations": {"Cp": "cyclopentadienyl, C5H5"}, "face": "Mo(110)", "about": "Part of a network of reactions for the thermal atomic layer deposition of Mo on itself. The slab was cut from the crystal at rev-vdW-DF2's lattice (a = 3.149 Å), and is 6.7 Å thick, with its lowest 50% of atoms held. In rev-vdW-DF2's tests of this slab with Cl, CO and an adatom, a finer k-mesh than the energies' moved an energy of adsorption by up to 0.03 eV (1.5%), a wider cell (where the site was the same) by 0.02 eV (0.8%), and more held layers by 0.02 eV (0.9%), where the percentages are of those energies' mean size. ", "method": "Plane-wave PAW DFT in our DFT code. rev-vdW-DF2 made the structures and vibrations, from starts that learned potentials proposed, and r²SCAN+rVV10, optB88-vdW and RPBE are single points on those structures. optB88-vdW is close kin to rev-vdW-DF2, so their agreement shows little. RPBE has no dispersion, so it binds large fragments too weakly, to the slab and to each other. A star marks what is adsorbed. Energies are electronic, with no zero-point energy unless they say so. PET-MAD ran with D3 dispersion. The slab is Mo100, with its lowest 50 atoms held, in a cell of 1.75 nm² by 25 Å, with a dipole correction. Its k-mesh is 2×2 shifted for structures and 3×3 for energies, which are extrapolated from a Gaussian smearing of 0.2 eV. Each energy had a search for lower electronic states. rev-vdW-DF2's also tested for a magnet, and the other methods have spin only where it found one. In a bond or a structure the slab's atoms are marked (s) and the layer's (l), and z is from the slab's highest atom under the layer alone. Atoms count as bonded within 1.22 times the sum of their covalent radii plus 0.1 Å, and hollows of different stacking aren't told apart. Wavenumbers are with the slab held still, so by the reduced mass the stretch of a bond to one of its atoms is too low, by up to about half where that atom is much the lighter. The layer is held still too, so the stretch of a heavy atom's bond to one of its light atoms can be several times too low. The layer's copies are spectators, and whatever the equation names is added to them. Every structure has that same count, which stay whole on the slab but are arranged anew, and its energy is taken against the layer alone, as its own search arranged it, which needn't be the lowest way. What is added can squeeze the spectators into the rest of a small cell, which can cost more than on a wide face at this coverage. Only a metal atom that is added, bare or in a complex, may bond to spectators, and not if one of its ligands is their like. Any other bond to one counts as another species, and so as another step. Whether such a layer would form, or last at a process's temperature, isn't tested here. Each reactant and product is at its lowest found, in a cell of its own with the whole layer. But MoHCp(CO)3* was sought by landing the free molecule, so a lower form may lie behind a barrier. A path may pass through such a form, and the values still count from the given one.", "the_layer_alone_in_rev-vdW-DF2": {"copies_by_their_bonds": {"H to 3 Mo": 20}}, "search": "The learned potential PET-MAD began 18 scans and 40 guesses with the bonds half made, tried tops in 112 further arrangements of the spectators, and refined the lowest. DFT tried 2 of its lowest paths, and a lower one may exist. Moves between sites, of the spectators too, are taken to be faster than the step.", "known_errors": ["Against 15 barriers of small molecules on Ru, Rh, Ir and NiAl, derived from measurements (three are those of functionals that match molecular beams, one of them RPBE), the mean absolute error was 0.41 eV (46% of the mean size) in rev-vdW-DF2, 0.50 (55%) in r²SCAN+rVV10, 0.35 (39%) in optB88-vdW and 0.16 (18%) in RPBE. On average rev-vdW-DF2 put the 7 from the gas 0.56 eV (77%) too low, the 5 splittings on the surface 0.29 eV (31%) too low and the 3 recombinations 0.28 eV (22%) too high. In rev-vdW-DF2, 29 differences between them of over 0.2 eV (0.87 on average) were 58% off, and 86% had the right sign. So rev-vdW-DF2 missed our pass mark (0.2 eV and 25%, with differences under 50% off and 85% right in sign). RPBE met it. Trends between faces are barely tested. No measured case had a halogen, a precursor or a large ligand, or was on Mo or a silicide.", "In all 26 whole reactions that were checked against tabulated enthalpies (of metal halides, carbonyls and RuO₄), all four methods put the way from the gaseous precursor to the film too far uphill, by a mean 1.6 to 1.9 eV a molecule (47% to 57% of the mean size). Their spread doesn't show this error, and how it's shared among the steps is unknown.", "That check is of clean faces. Among spectators only two values were checked, water's binding among O on Ru and CO's barrier to burning among O on Rh (with 0.44 of a layer, against the measured 0.5), and the mean absolute error was 0.18 eV (20% of the mean size) in rev-vdW-DF2, 0.33 (37%) in r²SCAN+rVV10, 0.18 (21%) in optB88-vdW and 0.27 (30%) in RPBE. These are too few for a pass.", "A lower arrangement may exist. A fragment that is no step's reactant has seldom had such a start.", "Of 161 random states and tops on covered faces, a search twice as long from another seed found one lower by over 0.1 eV for 29 (18%), by 1.12 eV at most, and only a higher one for 25. It found one for 1 of the 2 that had none.", "In 14 random cases with no spin in the narrower cells, VASP's r²SCAN+rVV10 gave the saddles' heights over their two ends within 0.008 eV of this program's on average (1.0% of their mean size), and 0.04 eV at worst."], "outcome": "The top is a saddle that was converged on DFT's forces, with a negative curvature along its mode. DFT relaxations from its two sides gave the structures before and after it. Those could stop at 0.05 eV/Å, so either may be a shelf and no true minimum. It's the highest point of a path of several stages, not all of which DFT followed. The saddle's mode hardly changes the reacting Mo–C distance, so it's mainly another motion, such as a turn, a slide or an approach to the slab. This stage only stretches the bond past its limit, and the step then ends over a later saddle, 0.02 eV lower in rev-vdW-DF2.", "top_above_the_reactants_eV": {"covered": {"rev-vdW-DF2": 0.13, "r²SCAN+rVV10": 0.08, "optB88-vdW": 0.14, "RPBE": 0.08, "range": "0.06 eV, 56% of their mean size (0.06 eV without RPBE)"}, "clean": {"rev-vdW-DF2": 0.03, "r²SCAN+rVV10": 0.01, "optB88-vdW": 0.02, "RPBE": 0.01}}, "top_above_the_free_molecule_eV": {"covered": {"rev-vdW-DF2": -4.49, "r²SCAN+rVV10": -5.04, "optB88-vdW": -4.18, "RPBE": -1.74, "range": "3.30 eV, 85% of their mean size (0.86 eV without RPBE)", "signs": "agree"}, "clean": {"rev-vdW-DF2": -5.45, "r²SCAN+rVV10": -5.97, "optB88-vdW": -5.22, "RPBE": -2.88}}, "rise_of_the_top_from_the_clean_face_eV": {"rev-vdW-DF2": 0.95, "r²SCAN+rVV10": 0.93, "optB88-vdW": 1.03, "RPBE": 1.14, "range": "0.21 eV, 21% of their mean size (0.10 eV without RPBE)", "signs": "agree"}, "entrance": "PET-MAD pressed the molecule through the layer onto the slab and lifted it off in several ways, and DFT relaxed only the highest point of the lowest one or two, with the height of its centre held and springs that keep its bonds from stretching far, which can raise it. A point whose layer then moved by over 0.8 Å is passed over, so the easiest way in may be lower. It lay 3.7 Å from the slab, and at -0.39 eV against the free molecule in rev-vdW-DF2. So no clear barrier over the gas was seen, but the potential may hide one further in.", "rates": {"about": "By transition-state theory, at kT/h over the highest in free energy of the top and the two sides, with no tunnelling, diffusion or count of equivalent paths. Where two fragments meet, a constant is per site, and is to be multiplied by both coverages. The adsorbate's atoms vibrate harmonically on a rigid slab, with imaginary modes and those under 50 cm⁻¹ raised to that, which understates the entropy of what is loosely bound. They leave out the layer's own vibrations and the entropy of its arrangements. The products apart have no energy here, so no rise to them is counted.", "°C": [200, 300, 400], "forward": {"rev-vdW-DF2_zero_point_change_to_the_top_eV": -0.02, "rev-vdW-DF2_prefactor_over_the_top_at_300_°C_per_s": "1.1e+13", "log10_rate_constant_per_s": {"rev-vdW-DF2": [11.8, 12.1, 12.3], "r²SCAN+rVV10": [12.4, 12.5, 12.6], "optB88-vdW": [11.8, 12.0, 12.2], "RPBE": [12.4, 12.5, 12.6], "range": [0.6, 0.5, 0.4], "range_without_RPBE": [0.6, 0.5, 0.4]}}, "from_the_gas": {"about": "Of an ideal gas that is trapped at every collision, and then either leaves or takes this step, on 15 sites a nm². It assumes a free way to where the path begins, which may be a ready hole in the layer, so the real chance may be orders of magnitude lower.", "collisions_per_site_and_s_at_10_Pa": [5100.0, 4700.0, 4300.0], "log10_chance_per_collision_if_the_way_in_is_free": {"rev-vdW-DF2": [0.0, 0.0, 0.0], "r²SCAN+rVV10": [0.0, 0.0, 0.0], "optB88-vdW": [0.0, 0.0, 0.0], "RPBE": [0.0, 0.0, 0.0], "range": [0.0, 0.0, 0.0], "range_without_RPBE": [0.0, 0.0, 0.0]}}}, "in_rev-vdW-DF2": {"apart": {"MoHCp(CO)3*": "Mo to 4 Mo; C to 3 Mo (×3); O to 1 Mo (×2); O to 2 Mo; H to 2 Mo"}, "along_the_path": {"before": {"eV_against_the_top_on_the_structures_mesh": -0.07, "parting_Mo1–C14_Å": 2.37, "bonded": "Mo to 4 Mo; C to 3 Mo (×3); O to 2 Mo (×2); O to 1 Mo; H to 2 Mo"}, "top": {"eV_against_the_top_on_the_structures_mesh": 0.0, "parting_Mo1–C14_Å": 2.65, "bonded": "Mo to 4 Mo; C to 3 Mo (×3); O to 2 Mo (×2); H to 2 Mo"}, "after": {"eV_against_the_top_on_the_structures_mesh": -0.13, "parting_Mo1–C14_Å": 2.91, "bonded": "Mo to 3 Mo; C to 3 Mo (×2); O to 2 Mo (×2); C to 2 Mo; H to 2 Mo"}}, "at_the_top": {"bonds_to_the_slab_Å": {"Mo1–Mo(s)": [2.81, 2.82, 2.89, 3.41], "C12–Mo(s)": [2.18, 2.24, 2.26], "O13–Mo(s)": [2.13, 2.35], "C14–Mo(s)": [2.13, 2.23, 2.33], "C16–Mo(s)": [2.12, 2.31, 2.31], "O17–Mo(s)": [2.16, 2.31], "H18–Mo(s)": [1.92, 2.01]}, "own_bonds_Å": {"Mo1–C2": 2.33, "Mo1–C4": 2.32, "C2–C4": 1.43, "Mo1–C6": 2.33, "C4–C6": 1.43, "Mo1–C8": 2.34, "C6–C8": 1.43, "Mo1–C10": 2.34, "C2–C10": 1.42, "C8–C10": 1.43, "Mo1–C12": 2.06, "C12–O13": 1.35, "Mo1–C14": 2.65, "C14–O15": 1.23, "Mo1–C16": 2.06, "C16–O17": 1.35, "Mo1–H18": 1.99}, "bader_charge_e": -2.71, "bader_charges_e": {"Mo1": 1.23, "C2": -0.11, "C4": -0.12, "C6": -0.12, "C8": -0.13, "C10": -0.1, "C12": -0.22, "O13": -1.06, "C14": 0.21, "O15": -1.09, "C16": -0.17, "O17": -1.07}, "work_function_eV": {"the_layer_alone": 4.84, "with_it": 4.33}, "wavenumbers_cm-1": "44 50 69 94 136 144 150 159 205 224 249 292 317 329 338 346 360 365 377 413 460 486 505 562 592 594 810 820 821 827 830 851 904 923 998 1002 1010 1047 1058 1074 1106 1110 1151 1248 1345 1355 1412 1417 1489 3137 3140 3150 3153 3159", "to_the_nearest_spectators_Å": ["H18–H(l) 2.32", "C16–H(l) 2.44", "O17–H(l) 2.57"], "structure_Å": "Mo1 0.00 0.00 2.20; C2 -1.22 0.26 4.16; H3 -2.29 0.44 4.12; C4 -0.58 -1.02 4.20; H5 -1.08 -1.98 4.18; C6 0.83 -0.80 4.23; H7 1.59 -1.58 4.23; C8 1.06 0.60 4.19; H9 2.03 1.09 4.17; C10 -0.21 1.26 4.16; H11 -0.37 2.33 4.11; C12 -0.11 1.89 1.39; O13 -0.60 3.10 1.75; C14 0.70 -2.46 1.53; O15 0.67 -3.28 2.45; C16 -1.87 -0.35 1.40; O17 -3.16 -0.42 1.77; H18 1.84 -0.13 1.46; Mo(s) -0.57 -1.66 0.01; Mo(s) -1.36 0.99 -0.15; Mo(s) 2.18 -1.58 0.12; Mo(s) 1.40 1.02 -0.02; Mo(s) 0.50 3.54 -0.03; Mo(s) -2.21 3.54 0.09; Mo(s) 0.49 -4.20 0.00; Mo(s) -3.18 -1.66 0.01; Mo(s) -4.07 0.89 0.10; H(l) 2.73 1.97 0.99; H(l) -1.97 -2.77 1.03; H(l) -5.61 -0.03 1.11"}}, "doubts": ["Some of these results are doubtful; see the notes after them."], "notes_on_the_results": {"doubts": ["On PET-MAD 6 of 56 starts of MoHCp(CO)3* broke up, so it may split where it reaches the slab, as most of those starts put it in a ready hole in the layer. Its state is only the lowest that stayed whole.", "In rev-vdW-DF2 1 of 4 starts of MoHCp(CO)3* on the clean face didn't stay as they were. The lowest of those became MoCp(CO)3* + H*, 1.11 eV below the given state, which may be short-lived.", "On PET-MAD 49 of 112 starts of MoHCp(CO)3* on the clean face broke up, so it may split as it lands. Its state is only the lowest that stayed whole.", "On a rigid slab the saddle has no imaginary mode, so its lowest one is left out of the rates."]}, "run_times": ["a search for a fragment's layers with the learned potential PET-MAD (142 atoms): 2,122 s on 16 vCPUs (AMD EPYC).", "anneals by molecular dynamics, and relaxations with a learned potential, and not DFT (120 atoms): 104 s on one shared H100.", "relaxations with a learned potential, and not DFT (120 atoms): 1 s on one shared H100.", "rev-vdW-DF2 relaxation of a slab in our DFT code, 4 runs (120 atoms): 72 to 83 s each on 16 vCPUs (AMD EPYC).", "rev-vdW-DF2 single point on a slab in our DFT code, with a search for lower electronic states, 4 runs (120 to 138 atoms): 46 to 3,185 s each on 16 vCPUs (AMD EPYC, Intel Xeon).", "a search for a fragment's poses with the learned potential PET-MAD (118 atoms): 1,747 s on 16 vCPUs (AMD EPYC).", "a search for a step's saddles with the learned potential PET-MAD, 2 runs (118 to 138 atoms): 1,671 to 4,553 s each on 16 vCPUs (AMD EPYC).", "a search for a fragment's poses among spectators with the learned potential PET-MAD (138 atoms): 1,315 s on 16 vCPUs (AMD EPYC).", "rev-vdW-DF2 search for a saddle and its ends in our DFT code, with the learned potential PET-MAD choosing the steps, 3 runs (138 atoms): 2,387 to 10,414 s each on 16 vCPUs (AMD EPYC, Intel Xeon).", "r²SCAN+rVV10 single point on a slab in our DFT code, with a search for lower electronic states, 2 runs (120 to 138 atoms): 276 to 1,201 s each on 16 vCPUs (AMD EPYC, Intel Xeon).", "optB88-vdW single point on a slab in our DFT code, with a search for lower electronic states, 2 runs (120 to 138 atoms): 72 to 344 s each on 16 vCPUs (AMD EPYC, Intel Xeon).", "RPBE single point on a slab in our DFT code, with a search for lower electronic states, 2 runs (120 to 138 atoms): 81 to 259 s each on 16 vCPUs (AMD EPYC, Intel Xeon).", "rev-vdW-DF2 relaxation of a held top in our DFT code, with the learned potential PET-MAD choosing the steps (138 atoms): 201 s on 16 vCPUs (AMD EPYC).", "rev-vdW-DF2 force constants of an adsorbate by finite differences in our DFT code, 3 runs (138 atoms): 1,315 to 3,017 s each on 16 vCPUs (AMD EPYC, Intel Xeon)."]}